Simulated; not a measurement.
{"formula": "Y2WO6", "space_group": "P2_12_12_1", "property": "second-order optical susceptibility", "method": {"name": "r²SCAN perturbation theory to third order, for the electrons at low frequency with the ions held", "program": "The DFT code, with our own scripts for the figures over directions", "known_error": "In our tests on 17 crystals with gaps over 1.5 eV in r²SCAN, a main entry was typically 15% from the one measured with infrared light and at worst 3 times it, in NaNO₂, and small entries were far rougher."}, "notes": ["The response has local fields but no excitons, and keeps r²SCAN's own gap, which is about 3.7 eV on its k-mesh, though a mesh can miss the band edges.", "d is half of χ⁽²⁾, in Voigt's notation with x, y and z along a, b and c. Symmetry, and Kleinman's at low frequency, gives the entries that aren't listed, and all change sign in the inverted crystal.", "A powder's d is Kurtz and Perry's root mean square over orientations, which ignores phase matching. The largest d is a size, without its sign.", "Miller's ratio is the powder's d over the cube of the mean linear susceptibility.", "The values leave out spin–orbit coupling.", "The remaining notes are on the crystal's structure and ground state.", "A real form can lie above another if it is made at high pressure or temperature. DFT can also misrank two forms, as r²SCAN puts rutile above anatase, and hcp Co above bcc.", "In a wide-gap oxide of Ti, V, Nb, Ta, Mo or W, the gap in r²SCAN is typically 0 to 15% below the measured edge of absorption, by our tests."], "values": {"powder_d_pm_per_V": 0.51, "largest_d_with_pump_and_harmonic_polarised_alike_pm_per_V": 0.69, "light_polarised_for_that_d": "at θ = 55° from z and φ = 45° from x", "d_pm_per_V": {"d14": -0.6}, "refractive_indices_for_light_polarised": {"along a": 2.068, "along b": 2.07, "along c": 2.068}, "miller_ratio_pm_per_V": 0.014}, "structure": {"cell": {"a": 5.231, "b": 8.58, "c": 20.807}, "sites": [["Y", "4a", 0.0083, 0.2478, 0.3006], ["Y", "4a", 0.0397, 0.7447, 0.932], ["Y", "4a", 0.0426, 0.0859, 0.0652], ["Y", "4a", 0.0886, 0.1041, 0.8347], ["W", "4a", 0.0142, 0.4773, 0.811], ["W", "4a", 0.0674, 0.4812, 0.0569], ["O", "4a", 0.1228, 0.8266, 0.6331], ["O", "4a", 0.1025, 0.8171, 0.4014], ["O", "4a", 0.179, 0.6218, 0.753], ["O", "4a", 0.1786, 0.1092, 0.3804], ["O", "4a", 0.1851, 0.0456, 0.502], ["O", "4a", 0.2074, 0.4517, 0.6212], ["O", "4a", 0.2139, 0.3793, 0.5025], ["O", "4a", 0.2081, 0.1263, 0.6407], ["O", "4a", 0.2262, 0.3181, 0.7784], ["O", "4a", 0.2407, 0.3249, 0.016], ["O", "4a", 0.2279, 0.4455, 0.3711], ["O", "4a", 0.2456, 0.0283, 0.2503]], "relaxed_in": "r²SCAN", "starting_structure": "a measured one from the Crystallography Open Database"}, "ground_state": {"method": "r²SCAN", "program": "dft", "energy_above_hull_meV_per_atom": 25, "magnetic_order": "none"}, "notes_on_the_results": {"notes": ["The remaining notes are on the crystal's structure and ground state.", "The crystal lies 25 meV per atom above another structure of this formula, one from the Materials Project in space group P2/c."]}, "run_times": {"this_property": ["r²SCAN DFPT Raman tensors and χ⁽²⁾ with their ground state (72 atoms, 6 k-points, 12-point k-mesh for the density and further k-points of its own for the field's response): 6.2 min on 16 vCPUs (AMD EPYC)."]}}